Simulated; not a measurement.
{"material": "amorphous SiO₂/largely crystalline HfO₂ with an oxide layer of 75% B and 25% Ga", "family": "dipole layers between amorphous silica and largely crystalline hafnia", "design": {"dopant": "B", "codopant": "Ga", "share": 25}, "added_cations_1e14_per_cm2": {"B": 5.44, "Ga": 1.81}, "method": "Learned potentials made this structure. NEP89 quenched the two films, and PET-MAD relaxed them, and then, with every mass set to 25 u, melted the middle of the stack at 5000 K, held it at 3200 K for 4.5 ps, cooled it to 1400 K in 9 ps and then to 100 K, and relaxed it. r²SCAN at 500 eV (PAW, Γ point, dipole correction) then relaxed it for up to 12 steps, towards 0.12 eV/Å. Atoms tagged 0 stayed where the potentials put them, and those tagged 2 moved as one body. The undoped stacks' and crystalline oxides' values were calculated beforehand in the DFT code, with the same PAW files. A threshold shift is the vacuum step of a blank, which is the same stack with a layer of HfO₂, less this stack's.", "check_against_measurements": "This method missed its check: for six elements, differences between mean shifts were 0.32 V off, where 0.25 was allowed and predicting no change gives 0.44. That supports a large change's direction, and not its size. The other quantities are unchecked. No measured shift was compared for B. No measured shift was compared for Ga.", "limits": "There is no silicon channel, gate metal or fixed charge, and the layer was put at the interface by hand. The potentials have no explicit long-range electrostatics. PET-MAD's energies favour large dipoles more than r²SCAN's do, so it probably exaggerates differences between layers. The slab's free faces can set its gap. The melt's height is fixed by an assumed volume for each oxide, which the added thickness mostly repeats.", "note": "This is one small glass. Its step scatters from glass to glass by 0.6 to 1.2 V, depending on the layer, so only the mean of many is a prediction. A state's shares are as the DFT code divides it among the atoms, and another division would give other shares.", "zero_of_the_shifts": "The blank only adds HfO₂ to HfO₂, which should shift nothing, yet its vacuum step lies 0.26 ± 0.05 V from that of the stack with no layer, for an unknown cause. So the zero of these shifts is unsure by about that much, and those from the blank were mostly more negative than the measured ones.", "threshold_shift_of_all_cells_V": {"mean": 0.026, "standard_error": 0.08, "cells": 128, "mean_from_the_stack_with_no_layer": 0.29}, "r2SCAN": {"vacuum_step_hafnia_less_silica_eV": -1.423, "slab_gap_eV": 4.583, "highest_filled_state_shares": {"O": 0.95, "Si": 0.0, "Hf": 0.04, "B": 0.0, "Ga": 0.0}, "lowest_empty_state_shares": {"O": 0.4, "Si": 0.0, "Hf": 0.6, "B": 0.0, "Ga": 0.0}, "threshold_shift_V": -0.267, "largest_force_left_eV_per_angstrom": 0.105, "dopants": {"B": {"effective_coordination_number": 2.94, "oxygen_bond_angstrom": 1.367, "share_of_its_oxygens_on_Si": 0.19, "share_of_its_oxygens_on_Hf": 0.5}, "Ga": {"effective_coordination_number": 3.96, "oxygen_bond_angstrom": 1.852, "share_of_its_oxygens_on_Si": 0.25, "share_of_its_oxygens_on_Hf": 0.25}}, "Si_O_Si_bridges": 45, "oxygens_on_one_Si": 6, "O_O_bonds": 0}, "structure_from_the_learned_potentials": {"cell_angstrom": [10.5, 10.5, 29.0], "elements": "O O O O O O O O O Si O O Si Si O Si Si Si O O O O O O O Si O O O O O Si O O O O O O O O O O Si Si Si O Si O O O Si O O O Si Si O O Si Si Si O Si O Si Si O O Si O Si Si O Hf O O O O O O O Hf Hf O O O Hf Hf O Hf O O O Hf Hf O Hf O O O Hf O O O O O O Hf O O O O Hf O O Hf O Hf Hf O O O O Hf O Hf O O O O O Hf O Hf Hf O Hf Hf O Hf O Hf O O O O O B B O Ga O B B O O B B O Ga O O O O", "tags": "10010001001010111010110111011000110111100011001000000010111011111011000022212112122111212112221111111212121121222111112212211211122222122122212211111111111111111111", "positions_angstrom": [[9.546, 0.525, 16.377], [7.977, 2.748, 7.098], [0.426, 9.484, 7.68], [2.71, 9.853, 12.719], [2.584, 2.646, 5.97], [4.185, 0.449, 6.432], [9.515, 9.741, 5.494], [1.785, 5.987, 10.16], [2.039, 4.202, 7.997], [7.746, 1.691, 8.294], [0.62, 0.17, 11.532], [6.371, 1.012, 7.837], [2.9, 2.054, 9.466], [0.568, 9.525, 6.054], [8.726, 6.7, 14.287], [5.121, 4.512, 9.648], [2.234, 5.745, 11.71], [9.56, 9.828, 8.468], [6.23, 10.379, 10.539], [1.297, 8.131, 5.557], [8.174, 6.006, 10.511], [3.091, 0.832, 10.552], [8.597, 4.931, 5.857], [6.38, 7.739, 10.216], [7.486, 2.079, 9.859], [1.954, 3.425, 11.82], [0.085, 3.268, 6.469], [9.542, 8.688, 12.497], [5.533, 5.267, 11.062], [8.351, 9.051, 7.713], [9.152, 0.88, 8.298], [5.559, 10.349, 7.09], [7.494, 4.254, 13.588], [9.625, 9.272, 9.967], [2.138, 6.81, 7.732], [1.755, 2.945, 10.254], [8.53, 0.465, 11.67], [8.111, 9.331, 17.18], [3.268, 4.444, 11.8], [9.245, 4.48, 8.44], [2.243, 1.184, 8.123], [7.773, 6.522, 7.808], [9.677, 8.004, 13.918], [3.613, 8.534, 12.42], [9.147, 3.828, 6.932], [1.614, 5.299, 5.674], [7.308, 5.765, 13.932], [8.038, 7.598, 5.471], [1.598, 0.23, 5.721], [6.657, 4.666, 9.067], [1.607, 3.85, 6.478], [4.051, 5.562, 8.99], [10.165, 6.702, 6.837], [6.602, 9.758, 5.95], [7.126, 1.105, 11.14], [1.216, 6.734, 6.397], [0.651, 7.501, 14.243], [6.788, 6.708, 12.713], [5.492, 9.072, 9.946], [2.69, 1.112, 6.554], [6.688, 6.422, 11.122], [2.758, 7.124, 12.378], [9.707, 9.923, 11.437], [4.222, 8.74, 10.938], [2.137, 0.6, 11.862], [8.066, 5.465, 8.988], [4.315, 3.011, 9.437], [6.456, 1.842, 12.382], [8.619, 6.443, 6.435], [5.19, 9.317, 8.322], [2.451, 5.576, 8.745], [8.099, 9.102, 6.101], [5.536, 3.992, 21.712], [4.066, 7.492, 23.099], [2.77, 2.245, 23.474], [4.192, 5.787, 19.713], [5.212, 9.242, 23.525], [6.899, 5.727, 19.834], [4.18, 2.083, 19.494], [8.065, 3.994, 21.522], [9.687, 4.117, 17.933], [6.652, 5.742, 22.002], [1.402, 2.245, 21.999], [9.418, 1.939, 19.087], [1.46, 9.386, 15.386], [2.568, 7.207, 15.498], [1.403, 9.244, 21.997], [0.269, 5.749, 18.319], [10.464, 2.242, 23.526], [2.85, 0.46, 19.369], [3.599, 1.33, 14.961], [2.771, 9.247, 23.472], [2.769, 5.748, 23.473], [4.066, 0.492, 23.102], [8.289, 4.0, 19.405], [4.158, 9.349, 18.834], [3.038, 3.945, 19.398], [8.616, 1.738, 14.552], [6.248, 8.791, 15.509], [6.919, 4.078, 17.91], [5.743, 9.54, 17.55], [2.816, 7.494, 21.514], [6.85, 9.192, 19.827], [5.211, 5.741, 23.524], [6.584, 7.465, 17.864], [8.02, 5.745, 23.478], [6.934, 2.39, 19.903], [5.727, 2.398, 18.2], [0.286, 3.995, 21.712], [1.929, 0.821, 17.568], [0.287, 7.494, 21.712], [10.464, 9.244, 23.525], [9.317, 7.494, 23.104], [9.427, 9.164, 19.523], [1.644, 2.235, 19.797], [5.549, 5.654, 18.241], [9.219, 6.909, 17.492], [8.239, 7.578, 19.396], [4.065, 3.991, 23.102], [8.066, 0.494, 21.52], [1.662, 5.829, 19.874], [8.022, 2.246, 23.479], [8.067, 7.493, 21.52], [0.467, 2.435, 17.84], [1.654, 4.122, 17.933], [6.653, 2.244, 22.004], [9.436, 5.836, 19.802], [6.824, 0.66, 18.069], [1.847, 9.22, 19.898], [2.816, 0.494, 21.516], [5.538, 0.494, 21.712], [9.318, 0.492, 23.103], [0.287, 0.494, 21.708], [1.401, 5.745, 21.998], [2.989, 7.541, 19.409], [5.212, 2.243, 23.529], [6.654, 9.243, 22.002], [8.301, 0.274, 19.453], [5.54, 7.493, 21.711], [9.316, 3.993, 23.106], [8.021, 9.246, 23.477], [7.804, 7.455, 16.165], [2.813, 3.994, 21.518], [10.463, 5.744, 23.527], [1.01, 4.722, 12.28], [4.695, 1.016, 17.006], [9.072, 8.964, 15.139], [2.806, 7.095, 16.817], [4.96, 8.836, 14.99], [4.149, 9.313, 16.005], [7.068, 2.519, 13.966], [6.63, 6.014, 15.401], [9.544, 1.675, 15.497], [1.58, 8.09, 15.064], [5.848, 2.273, 15.388], [4.402, 4.004, 17.859], [4.717, 1.572, 15.674], [8.929, 9.856, 16.234], [1.742, 7.239, 17.723], [2.682, 0.101, 15.971], [4.008, 6.923, 17.434], [2.03, 2.04, 12.653], [0.026, 2.517, 15.888], [4.633, 8.501, 13.706]]}, "structure_after_r2SCAN": {"cell_angstrom": [10.5, 10.5, 29.0], "elements": "O O O O O O O O O Si O O Si Si O Si Si Si O O O O O O O Si O O O O O Si O O O O O O O O O O Si Si Si O Si O O O Si O O O Si Si O O Si Si Si O Si O Si Si O O Si O Si Si O Hf O O O O O O O Hf Hf O O O Hf Hf O Hf O O O Hf Hf O Hf O O O Hf O O O O O O Hf O O O O Hf O O Hf O Hf Hf O O O O Hf O Hf O O O O O Hf O Hf Hf O Hf Hf O Hf O Hf O O O O O B B O Ga O B B O O B B O Ga O O O O", "tags": "10010001001010111010110111011000110111100011001000000010111011111011000022212112122111212112221111111212121121222111112212211211122222122122212211111111111111111111", "positions_angstrom": [[9.759, 0.528, 16.178], [7.977, 2.748, 7.098], [0.426, 9.484, 7.68], [2.728, 9.843, 12.665], [2.584, 2.646, 5.97], [4.185, 0.449, 6.432], [9.515, 9.741, 5.494], [1.783, 5.98, 10.157], [2.039, 4.202, 7.997], [7.746, 1.691, 8.294], [0.629, 0.184, 11.496], [6.371, 1.012, 7.837], [2.898, 2.063, 9.456], [0.568, 9.525, 6.054], [8.746, 6.691, 14.163], [5.117, 4.507, 9.638], [2.252, 5.735, 11.699], [9.56, 9.828, 8.468], [6.262, 10.349, 10.528], [1.297, 8.131, 5.557], [8.179, 5.998, 10.513], [3.109, 0.846, 10.538], [8.597, 4.931, 5.857], [6.37, 7.715, 10.192], [7.486, 2.077, 9.86], [1.952, 3.421, 11.813], [0.085, 3.268, 6.469], [9.598, 8.642, 12.384], [5.531, 5.247, 11.057], [8.351, 9.051, 7.713], [9.152, 0.88, 8.298], [5.559, 10.349, 7.09], [7.516, 4.251, 13.556], [9.63, 9.26, 9.947], [2.138, 6.81, 7.732], [1.748, 2.942, 10.246], [8.54, 0.455, 11.664], [8.279, 9.394, 17.021], [3.277, 4.427, 11.778], [9.245, 4.48, 8.44], [2.243, 1.184, 8.123], [7.773, 6.522, 7.808], [9.737, 7.956, 13.79], [3.642, 8.539, 12.338], [9.147, 3.828, 6.932], [1.614, 5.299, 5.674], [7.308, 5.76, 13.88], [8.038, 7.598, 5.471], [1.598, 0.23, 5.721], [6.657, 4.666, 9.067], [1.607, 3.85, 6.478], [4.051, 5.562, 8.99], [10.165, 6.702, 6.837], [6.602, 9.758, 5.95], [7.135, 1.087, 11.128], [1.216, 6.734, 6.397], [0.687, 7.404, 14.126], [6.764, 6.703, 12.682], [5.506, 9.061, 9.921], [2.69, 1.112, 6.554], [6.682, 6.406, 11.096], [2.801, 7.121, 12.332], [9.724, 9.93, 11.399], [4.196, 8.746, 10.843], [2.147, 0.602, 11.834], [8.066, 5.465, 8.988], [4.314, 3.012, 9.42], [6.441, 1.817, 12.363], [8.619, 6.443, 6.435], [5.19, 9.317, 8.322], [2.451, 5.576, 8.745], [8.099, 9.102, 6.101], [5.655, 4.101, 21.403], [4.185, 7.602, 22.79], [2.89, 2.355, 23.165], [4.332, 5.889, 19.419], [5.332, 9.351, 23.216], [7.039, 5.809, 19.53], [4.315, 2.21, 19.23], [8.184, 4.103, 21.213], [9.82, 4.212, 17.651], [6.772, 5.851, 21.694], [1.521, 2.354, 21.69], [9.562, 2.037, 18.807], [1.524, 9.356, 15.139], [2.707, 7.223, 15.217], [1.522, 9.353, 21.688], [0.401, 5.838, 18.03], [10.583, 2.351, 23.217], [3.0, 0.573, 19.061], [3.69, 1.324, 14.782], [2.89, 9.356, 23.163], [2.888, 5.857, 23.164], [4.185, 0.601, 22.793], [8.409, 4.108, 19.104], [4.291, 9.412, 18.637], [3.176, 4.057, 19.096], [8.595, 1.696, 14.483], [6.363, 8.91, 15.323], [7.065, 4.165, 17.598], [5.884, 9.622, 17.403], [2.935, 7.603, 21.206], [6.962, 9.332, 19.498], [5.33, 5.851, 23.216], [6.699, 7.578, 17.663], [8.139, 5.854, 23.17], [7.069, 2.488, 19.59], [5.859, 2.495, 17.891], [0.405, 4.104, 21.404], [1.994, 0.865, 17.291], [0.406, 7.604, 21.403], [10.583, 9.353, 23.216], [9.436, 7.603, 22.796], [9.56, 9.269, 19.32], [1.773, 2.338, 19.487], [5.684, 5.736, 17.928], [9.339, 6.996, 17.23], [8.398, 7.685, 19.12], [4.184, 4.101, 22.794], [8.185, 0.603, 21.211], [1.792, 5.92, 19.574], [8.141, 2.355, 23.171], [8.187, 7.602, 21.212], [0.6, 2.534, 17.561], [1.793, 4.214, 17.625], [6.772, 2.353, 21.696], [9.585, 5.941, 19.522], [6.971, 0.775, 17.74], [1.971, 9.331, 19.594], [2.935, 0.603, 21.207], [5.657, 0.603, 21.404], [9.438, 0.602, 22.794], [0.406, 0.603, 21.4], [1.52, 5.855, 21.69], [3.115, 7.648, 19.125], [5.332, 2.352, 23.22], [6.773, 9.353, 21.693], [8.444, 0.383, 19.147], [5.659, 7.602, 21.403], [9.435, 4.102, 22.797], [8.141, 9.355, 23.169], [7.872, 7.553, 15.974], [2.932, 4.103, 21.209], [10.582, 5.853, 23.218], [1.027, 4.727, 12.281], [4.694, 1.031, 16.894], [9.186, 8.985, 14.964], [2.949, 7.151, 16.538], [5.06, 8.905, 14.83], [4.232, 9.34, 15.84], [7.076, 2.52, 13.915], [6.648, 6.067, 15.341], [9.63, 1.686, 15.315], [1.662, 8.056, 14.844], [5.867, 2.334, 15.368], [4.532, 4.098, 17.568], [4.739, 1.582, 15.572], [9.106, 9.876, 16.062], [1.877, 7.33, 17.427], [2.737, 0.069, 15.739], [4.147, 6.994, 17.149], [2.022, 2.034, 12.641], [0.104, 2.57, 15.611], [4.734, 8.545, 13.555]]}, "run_times": ["melt and quench of 2 cells with the learned potential PET-MAD, 64 runs (164 atoms): 2,203 to 5,410 s each on 4 vCPUs (AMD EPYC, Intel Xeon).", "r²SCAN relaxation, 128 runs (164 atoms): 99 to 746 s each on 16 vCPUs (AMD EPYC, Intel Xeon).", "HSE06 single point, 4 runs (164 atoms): 382 to 985 s each on 16 vCPUs (AMD EPYC, Intel Xeon)."]}